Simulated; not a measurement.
{"material": "amorphous SiO₂/largely crystalline HfO₂ with an oxide layer of 50% Tb and 50% Zr", "family": "dipole layers between amorphous silica and largely crystalline hafnia", "design": {"dopant": "Zr", "codopant": "Tb", "share": 50}, "added_cations_1e14_per_cm2": {"Tb": 3.63, "Zr": 3.63}, "method": "Learned potentials made this structure. NEP89 quenched the two films, and PET-MAD relaxed them, and then, with every mass set to 25 u, melted the middle of the stack at 5000 K, held it at 3200 K for 4.5 ps, cooled it to 1400 K in 9 ps and then to 100 K, and relaxed it. r²SCAN in our DFT code at 500 eV (PAW, Γ point, dipole correction) then relaxed it for up to 12 steps, towards 0.12 eV/Å. Atoms tagged 0 stayed where the potentials put them, and those tagged 2 moved as one body. The undoped stacks' and crystalline oxides' values were calculated beforehand in our DFT code, with the same PAW files. A threshold shift is the vacuum step of a blank, which is the same stack with a layer of HfO₂, less this stack's. The learned potential is poor for open 4f shells, so it melted Y in place of Tb, and only the DFT relaxation tells the two apart. There Tb is trivalent, with its 4f electrons held in the core, so their levels are left out of the gap.", "check_against_measurements": "This method missed its check: for six elements, differences between mean shifts were 0.32 V off, where 0.25 was allowed and predicting no change gives 0.44. That supports a large change's direction, and not its size. The other quantities are unchecked. No measured shift was compared for Tb. No measured shift was compared for Zr.", "limits": "There is no silicon channel, gate metal or fixed charge, and the layer was put at the interface by hand. The potentials have no explicit long-range electrostatics. PET-MAD's energies favour large dipoles more than r²SCAN's do, so it probably exaggerates differences between layers. The slab's free faces can set its gap. The melt's height is fixed by an assumed volume for each oxide, which the added thickness mostly repeats.", "note": "This is one small glass. Its step scatters from glass to glass by 0.6 to 1.2 V, depending on the layer, so only the mean of many is a prediction. A state's shares are as our DFT code divides it among the atoms, and another division would give other shares.", "caution": "Some of these results are doubtful; see the notes after them.", "zero_of_the_shifts": "The blank only adds HfO₂ to HfO₂, which should shift nothing, yet its vacuum step lies 0.26 ± 0.05 V from that of the stack with no layer, for an unknown cause. So the zero of these shifts is unsure by about that much, and those from the blank were mostly more negative than the measured ones.", "threshold_shift_of_all_cells_V": {"mean": -0.348, "standard_error": 0.06, "cells": 125, "mean_from_the_stack_with_no_layer": -0.085}, "r2SCAN": {"vacuum_step_hafnia_less_silica_eV": -1.153, "slab_gap_eV": 4.392, "highest_filled_state_shares": {"O": 0.95, "Si": 0.0, "Hf": 0.05, "Zr": 0.0, "Tb": 0.0}, "lowest_empty_state_shares": {"O": 0.43, "Si": 0.01, "Hf": 0.18, "Zr": 0.32, "Tb": 0.05}, "threshold_shift_V": -0.406, "largest_force_left_eV_per_angstrom": 0.107, "dopants": {"Tb": {"effective_coordination_number": 4.93, "oxygen_bond_angstrom": 2.257, "share_of_its_oxygens_on_Si": 0.53, "share_of_its_oxygens_on_Hf": 0.41}, "Zr": {"effective_coordination_number": 5.16, "oxygen_bond_angstrom": 2.074, "share_of_its_oxygens_on_Si": 0.32, "share_of_its_oxygens_on_Hf": 0.58}}, "Si_O_Si_bridges": 42, "oxygens_on_one_Si": 12, "O_O_bonds": 0}, "structure_from_the_learned_potentials": {"cell_angstrom": [10.5, 10.5, 29.0], "elements": "O O Si O O O O Si Si O O Si O O O Si O O Si Si Si O O Si O O O Si O O Si Si O O O O O Si Si O O O Si Si O O Si O O Si O O O O O O O O O Si O Si Si O O O O Si Si O O Si O Hf O Hf O Hf Hf O O Hf Hf O O O O Hf O O O O O O O Hf O Hf O Hf O Hf O O Hf O O Hf O O O Hf O Hf O O O O O Hf O O O Hf O O O O Hf Hf O Hf Hf Hf O O O Hf O O O O O Hf O O O Zr O Zr O O Zr Tb O O O O O O Zr O Tb O Tb Tb", "tags": "0111010001010011100100100000110011000100101011101110101000011010111101111122111211212222112221121111121221112222222211111211121212211212222112221111111111111111111111", "positions_angstrom": [[2.293, 9.936, 7.125], [8.014, 0.543, 9.704], [5.29, 7.652, 12.027], [2.598, 5.416, 10.726], [10.026, 10.475, 7.33], [8.092, 7.032, 9.828], [7.614, 9.796, 6.022], [3.198, 8.731, 6.531], [0.568, 2.601, 8.598], [3.904, 3.543, 13.305], [9.346, 1.275, 5.234], [4.402, 10.43, 11.569], [1.461, 1.271, 8.606], [9.196, 4.045, 5.365], [1.894, 2.314, 11.832], [6.582, 6.472, 9.676], [6.464, 7.04, 12.949], [6.15, 9.936, 8.177], [1.002, 10.329, 8.025], [7.53, 4.279, 11.456], [3.392, 6.002, 7.407], [3.493, 7.612, 7.684], [7.102, 4.119, 13.014], [0.441, 7.893, 5.731], [5.853, 1.203, 6.216], [0.282, 7.858, 7.372], [1.754, 5.787, 7.474], [6.083, 5.442, 6.673], [8.969, 5.024, 11.272], [5.598, 0.282, 10.597], [0.398, 6.431, 8.183], [9.341, 2.633, 6.154], [6.421, 5.137, 10.612], [3.91, 3.203, 10.573], [2.081, 8.043, 5.459], [0.166, 2.857, 7.056], [4.703, 9.292, 6.049], [2.997, 4.241, 9.693], [6.062, 10.117, 6.561], [10.09, 9.16, 5.149], [4.22, 1.238, 12.555], [6.029, 2.026, 8.676], [3.348, 6.679, 16.197], [9.2, 10.286, 5.925], [0.886, 9.501, 9.486], [1.57, 3.714, 9.178], [1.625, 9.41, 10.938], [9.614, 5.577, 7.587], [9.437, 1.385, 11.837], [3.449, 2.642, 12.032], [9.766, 2.53, 9.508], [6.267, 6.156, 8.116], [1.746, 0.673, 14.531], [4.55, 5.86, 6.206], [3.047, 10.201, 10.754], [10.116, 6.56, 5.219], [7.469, 5.895, 5.899], [5.995, 3.833, 6.676], [8.076, 2.392, 7.134], [6.449, 0.572, 9.293], [4.009, 6.665, 12.416], [9.087, 5.544, 6.01], [8.726, 1.78, 10.472], [3.85, 4.76, 8.377], [2.016, 7.886, 11.305], [1.51, 6.054, 13.19], [5.576, 7.544, 10.419], [2.424, 6.469, 11.927], [6.465, 2.39, 7.159], [7.54, 2.816, 10.813], [0.156, 6.517, 9.77], [9.342, 6.553, 10.775], [6.402, 4.505, 20.182], [8.032, 0.448, 19.55], [4.644, 0.552, 21.841], [8.136, 1.814, 23.42], [6.697, 1.385, 15.002], [1.313, 5.884, 19.76], [1.214, 0.549, 19.655], [6.382, 2.965, 23.849], [3.012, 7.121, 20.052], [0.838, 1.814, 16.003], [9.882, 4.4, 22.318], [8.366, 10.175, 17.693], [4.643, 5.802, 21.836], [9.889, 0.524, 23.794], [1.132, 0.558, 21.837], [4.638, 7.062, 23.417], [6.17, 7.033, 19.586], [10.195, 7.696, 15.712], [9.891, 8.215, 23.847], [8.139, 8.53, 22.034], [4.64, 8.529, 22.029], [6.084, 1.539, 18.848], [8.091, 9.244, 14.665], [4.636, 1.814, 23.42], [2.818, 9.788, 20.206], [4.626, 5.843, 19.628], [4.825, 9.145, 12.452], [6.685, 3.392, 18.456], [4.614, 6.606, 15.258], [1.133, 1.815, 23.419], [0.954, 7.295, 18.408], [1.132, 3.282, 22.027], [1.135, 7.065, 23.414], [10.432, 3.666, 16.375], [4.346, 9.664, 18.114], [9.76, 3.647, 18.307], [6.392, 0.524, 23.792], [4.635, 3.276, 22.025], [2.885, 5.772, 23.779], [9.888, 9.652, 22.321], [8.131, 5.808, 21.837], [2.884, 4.395, 22.315], [8.133, 3.281, 22.029], [1.127, 5.805, 21.834], [4.75, 4.115, 18.222], [2.932, 4.551, 20.175], [6.43, 9.898, 20.239], [8.285, 0.303, 15.705], [9.408, 1.757, 14.678], [2.886, 8.212, 23.845], [3.054, 1.716, 19.471], [4.682, 0.302, 19.632], [8.502, 2.411, 19.396], [6.386, 5.772, 23.793], [2.244, 5.518, 15.897], [6.386, 8.214, 23.851], [10.067, 8.61, 17.55], [6.391, 9.648, 22.323], [8.144, 0.557, 21.838], [2.829, 8.42, 18.451], [7.958, 6.245, 19.732], [6.384, 4.399, 22.32], [8.016, 2.797, 16.926], [9.883, 2.966, 23.847], [2.886, 0.523, 23.788], [8.137, 7.062, 23.421], [2.885, 2.964, 23.845], [8.105, 4.949, 18.193], [9.909, 4.921, 20.101], [1.138, 8.532, 22.023], [9.882, 5.774, 23.789], [2.889, 9.648, 22.32], [3.788, 6.618, 17.79], [0.61, 1.922, 18.222], [9.048, 5.13, 14.625], [7.894, 3.347, 14.977], [1.25, 9.745, 18.16], [0.545, 1.468, 12.963], [1.047, 3.131, 14.226], [1.221, 4.454, 18.364], [0.645, 4.952, 14.821], [8.493, 7.289, 13.956], [2.858, 2.34, 16.471], [9.52, 7.443, 12.091], [2.608, 8.172, 16.184], [10.401, 10.353, 16.084], [9.882, 10.225, 20.121], [8.899, 7.695, 18.862], [2.878, 3.292, 18.286], [5.91, 3.826, 15.374], [1.195, 9.054, 14.711], [0.937, 9.965, 12.325], [4.628, 2.1, 14.935], [5.247, 5.249, 13.799]]}, "structure_after_r2SCAN": {"cell_angstrom": [10.5, 10.5, 29.0], "elements": "O O Si O O O O Si Si O O Si O O O Si O O Si Si Si O O Si O O O Si O O Si Si O O O O O Si Si O O O Si Si O O Si O O Si O O O O O O O O O Si O Si Si O O O O Si Si O O Si O Hf O Hf O Hf Hf O O Hf Hf O O O O Hf O O O O O O O Hf O Hf O Hf O Hf O O Hf O O Hf O O O Hf O Hf O O O O O Hf O O O Hf O O O O Hf Hf O Hf Hf Hf O O O Hf O O O O O Hf O O O Zr O Zr O O Zr Tb O O O O O O Zr O Tb O Tb Tb", "tags": "0111010001010011100100100000110011000100101011101110101000011010111101111122111211212222112221121111121221112222222211111211121212211212222112221111111111111111111111", "positions_angstrom": [[2.293, 9.936, 7.125], [8.062, 0.559, 9.612], [5.314, 7.637, 11.974], [2.6, 5.368, 10.72], [10.026, 10.475, 7.33], [8.108, 7.044, 9.805], [7.614, 9.796, 6.022], [3.198, 8.731, 6.531], [0.568, 2.601, 8.598], [3.966, 3.516, 13.247], [9.346, 1.275, 5.234], [4.462, 10.411, 11.51], [1.461, 1.271, 8.606], [9.196, 4.045, 5.365], [1.959, 2.314, 11.705], [6.601, 6.478, 9.658], [6.508, 7.012, 12.847], [6.15, 9.936, 8.177], [1.002, 10.329, 8.025], [7.551, 4.287, 11.412], [3.392, 6.002, 7.407], [3.493, 7.612, 7.684], [7.107, 4.153, 12.966], [0.441, 7.893, 5.731], [5.853, 1.203, 6.216], [0.282, 7.858, 7.372], [1.754, 5.787, 7.474], [6.083, 5.442, 6.673], [8.983, 5.047, 11.254], [5.719, 0.261, 10.622], [0.398, 6.431, 8.183], [9.341, 2.633, 6.154], [6.445, 5.122, 10.558], [3.986, 3.197, 10.521], [2.081, 8.043, 5.459], [0.166, 2.857, 7.056], [4.703, 9.292, 6.049], [3.014, 4.211, 9.677], [6.062, 10.117, 6.561], [10.09, 9.16, 5.149], [4.25, 1.214, 12.491], [6.029, 2.026, 8.676], [3.471, 6.798, 16.007], [9.2, 10.286, 5.925], [0.905, 9.486, 9.451], [1.589, 3.704, 9.153], [1.722, 9.413, 10.848], [9.614, 5.577, 7.587], [9.5, 1.262, 11.75], [3.506, 2.626, 11.968], [9.77, 2.585, 9.508], [6.267, 6.156, 8.116], [1.813, 0.71, 14.396], [4.55, 5.86, 6.206], [3.143, 10.201, 10.626], [10.116, 6.56, 5.219], [7.469, 5.895, 5.899], [5.995, 3.833, 6.676], [8.076, 2.392, 7.134], [6.487, 0.576, 9.273], [4.05, 6.637, 12.36], [9.087, 5.544, 6.01], [8.759, 1.76, 10.44], [3.85, 4.76, 8.377], [2.141, 7.891, 11.16], [1.535, 6.188, 13.113], [5.578, 7.55, 10.364], [2.476, 6.492, 11.848], [6.465, 2.39, 7.159], [7.586, 2.791, 10.848], [0.179, 6.511, 9.766], [9.358, 6.574, 10.751], [6.446, 4.656, 19.894], [8.09, 0.626, 19.315], [4.688, 0.741, 21.582], [8.18, 2.003, 23.161], [6.813, 1.449, 14.778], [1.356, 6.061, 19.516], [1.268, 0.692, 19.416], [6.426, 3.154, 23.59], [3.05, 7.303, 19.828], [0.914, 1.86, 15.86], [9.926, 4.588, 22.059], [8.442, 10.296, 17.498], [4.688, 5.991, 21.577], [9.933, 0.712, 23.535], [1.177, 0.746, 21.578], [4.682, 7.25, 23.158], [6.228, 7.2, 19.339], [10.268, 7.7, 15.526], [9.936, 8.404, 23.588], [8.184, 8.719, 21.775], [4.685, 8.718, 21.77], [6.087, 1.724, 18.486], [8.071, 9.242, 14.572], [4.681, 2.003, 23.161], [2.883, 9.956, 19.946], [4.684, 6.023, 19.4], [4.826, 9.122, 12.413], [6.69, 3.578, 18.105], [4.807, 6.763, 15.163], [1.178, 2.003, 23.16], [1.038, 7.472, 18.161], [1.177, 3.47, 21.769], [1.18, 7.254, 23.155], [10.567, 3.726, 16.202], [4.383, 9.872, 17.831], [9.78, 3.772, 18.096], [6.437, 0.712, 23.533], [4.68, 3.465, 21.766], [2.93, 5.961, 23.52], [9.933, 9.84, 22.062], [8.176, 5.996, 21.578], [2.929, 4.584, 22.056], [8.178, 3.469, 21.771], [1.172, 5.994, 21.575], [4.757, 4.318, 17.978], [2.97, 4.732, 19.93], [6.462, 10.121, 19.979], [8.349, 0.336, 15.516], [9.508, 1.815, 14.509], [2.93, 8.401, 23.586], [3.077, 1.9, 19.237], [4.727, 0.508, 19.354], [8.495, 2.587, 19.188], [6.431, 5.961, 23.534], [2.454, 5.558, 15.693], [6.43, 8.402, 23.592], [10.136, 8.722, 17.319], [6.436, 9.836, 22.064], [8.188, 0.745, 21.58], [2.892, 8.599, 18.219], [7.997, 6.366, 19.468], [6.429, 4.588, 22.061], [8.168, 2.875, 16.741], [9.928, 3.155, 23.588], [2.93, 0.712, 23.529], [8.182, 7.251, 23.162], [2.929, 3.152, 23.586], [8.15, 5.095, 17.893], [9.934, 5.076, 19.857], [1.183, 8.72, 21.764], [9.927, 5.962, 23.53], [2.934, 9.836, 22.061], [3.852, 6.793, 17.602], [0.6, 2.038, 18.026], [9.146, 5.122, 14.48], [7.989, 3.361, 14.807], [1.316, 9.925, 17.889], [0.613, 1.498, 12.859], [1.135, 3.194, 14.049], [1.247, 4.623, 18.142], [0.738, 5.001, 14.7], [8.518, 7.276, 13.893], [2.906, 2.4, 16.32], [9.564, 7.493, 12.037], [2.689, 8.258, 15.93], [10.427, 10.355, 15.833], [9.93, 10.372, 19.882], [8.969, 7.798, 18.622], [2.914, 3.492, 18.064], [5.985, 3.821, 15.406], [1.237, 9.044, 14.459], [1.054, 9.963, 12.232], [4.701, 2.066, 14.856], [5.274, 5.246, 13.793]]}, "notes_on_the_results": {"known_limit": "Where our DFT code holds a lanthanide's 4f shell in the core, it uses pslibrary's PAW files with an added f projector. That projector was set by agreement with VASP, so a repeat in VASP isn't wholly independent. "}, "run_times": ["melt and quench of 2 cells with the learned potential PET-MAD, 64 runs (166 atoms): 2,493 to 5,575 s each on 4 vCPUs (AMD EPYC, Intel Xeon).", "r²SCAN relaxation in our DFT code, 127 runs (166 atoms): 112 to 939 s each on 16 vCPUs (AMD EPYC, Intel Xeon).", "HSE06 single point in our DFT code, 4 runs (166 atoms): 434 to 899 s each on 16 vCPUs (AMD EPYC, Intel Xeon)."]}